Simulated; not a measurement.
{"formula": "C4H20MnN4Te2", "space_group": "C2/c", "property": "refractive index and optical absorption", "method": {"name": "r²SCAN+rVV10 by independent particles, moved to HSE06's gap, without excitons, local fields, phonons or spin–orbit coupling", "program": "dft", "known_error": "We have no test on magnets, and in our tests on 54 other crystals with direct gaps over 1.2 eV, it missed the refractive index measured below the gap by 3% on average."}, "notes": ["In a magnet one shift for all transitions is crude, and those within an ion's own shell, which colour many such crystals, are missing. Local fields would lower the index and the absorption most for light polarised perpendicular to its chains. If p, d or f levels of Te form a band edge, spin–orbit coupling mixes them, which can brighten a weak or forbidden transition, though not one that parity forbids, and can shrink the spread between polarisations.", "The onsets share the error of HSE06's gap. In our tests on eight chalcogenides of divalent manganese, HSE06 missed the measured gap by 0.3 eV on average, and was about 1 eV too narrow in the one oxide.", "Coordinates of k are in the reciprocal axes of the conventional cell.", "The remaining notes are on the crystal's structure and ground state.", "Without a U, the gap in r²SCAN+rVV10 of a compound with moments on an open d shell can be several times too narrow.", "r²SCAN+rVV10 can choose the wrong magnetic order, or give one to a crystal that really has none."], "structure": {"cell": {"a": 17.486, "b": 6.2, "c": 11.919, "beta": 109.7}, "sites": [["N", "8f", 0.0644, 0.2031, 0.4008], ["N", "8f", 0.106, 0.2377, 0.0497], ["H", "8f", 0.0333, 0.3439, 0.3727], ["H", "8f", 0.0585, 0.1161, 0.3253], ["H", "8f", 0.0802, 0.3783, 0.0643], ["H", "8f", 0.1159, 0.259, 0.9706], ["H", "8f", 0.1639, 0.2978, 0.5506], ["H", "8f", 0.1714, 0.3805, 0.4118], ["H", "8f", 0.1733, 0.2064, 0.2316], ["H", "8f", 0.1859, 0.1055, 0.4559], ["H", "8f", 0.2133, 0.0625, 0.1366], ["H", "8f", 0.2265, 0.3455, 0.1504], ["Mn", "4a", 0, 0, 0], ["C", "8f", 0.1512, 0.2509, 0.4577], ["C", "8f", 0.1843, 0.2131, 0.1469], ["Te", "8f", 0.0692, 0.2737, 0.7178]], "relaxed_in": "r²SCAN+rVV10", "starting_structure": "a calculated one from the Materials Project"}, "values": {"refractive_index_at_long_wavelengths": 1.87, "electronic_permittivity": 3.51, "refractive_index_at_589_nm": 1.94, "refractive_index_at_589_nm_by_polarisation": {"along b": 1.86, "at 47° from c": 1.91, "at 27° from a": 2.05}, "birefringence_at_long_wavelengths": 0.155, "birefringence_at_589_nm": 0.187, "abbe_number": null, "onset_of_direct_absorption_at_1_per_μm_eV": 2.54, "onset_above_band_gap_eV": 0.22, "onset_of_direct_absorption_at_10_per_μm_eV": 4.51, "direct_absorption_at_589_nm_per_μm": 0, "efficiency_of_an_ideal_solar_cell_0.5_μm_thick_by_direct_absorption_percent": 6.8}, "ground_state": {"method": "r²SCAN+rVV10", "program": "dft", "energy_above_hull_meV_per_atom": 59, "magnetic_order": "antiferromagnetic"}, "notes_on_the_results": {"notes": ["Every transition is moved up by 0.84 eV, which makes the least direct gap 2.39 eV, as in HSE06. The band gap in HSE06 is 2.32 eV, and without phonons nothing is absorbed between the two.", "The transition across r²SCAN+rVV10's least direct gap, at a point near k = (0.9, 0.1, −0.6), is forbidden or nearly so: its Kane energy 2|p|²/m is under 0.01 eV. The first transition at that point whose mean Kane energy is 1 eV or more lies 3.03 eV higher.", "Some polarisation reaches 1 per μm at 2.44 eV, and each has done so by 2.66 eV. But they don't all reach it at once until 3.85 eV.", "Up to 9 eV, the mean ε₂, smoothed, has peaks of 2.6 at 5.0 eV and 7.8 at 5.6 eV.", "The mean index rises by 0.0496 from 656 to 486 nm, for an Abbe number of 19.0, which doesn't count, since the crystal absorbs at or near those wavelengths.", "Sunlight (AM1.5G) offers 8.6 mA/cm² above the band gap of 2.32 eV, of which a film 500 nm thick on a mirror, with no reflection at its front, absorbs 3.7 by direct transitions. With only the radiative loss of a perfect absorber with that gap, a film's efficiency would be 6.8%."]}, "run_times": {"this_property": ["HSE06 single point with band energies (62 atoms, 16 k-points, bands at 6 k-points, spin-polarised): 90 s on 32 vCPUs (AMD EPYC).", "r²SCAN+rVV10 single point with independent-particle optics, 2 runs (62 atoms, 72 k-points, spin-polarised): 2.3 min (1 k-point for the optics, 90 empty bands) and 51 min (158 empty bands) on 16 vCPUs (AMD EPYC).", "Together these used 15 vCPU-hours."]}}